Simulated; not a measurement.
{"formula": "KNaLaNbO5", "space_group": "P4/nmm", "property": "point defect", "of": {"defect": "Mg on La's site"}, "method": {"name": "HSE06 supercell at one k-point, with the atoms held where r²SCAN left them after a search in PBEsol, and corrected for its size", "program": "VASP 6.6.1, with our DFT code for the band gap and the permittivities, and pydefect 0.10.1 for the correction", "known_error": "Only two deep acceptors' levels were checked, which were 0.06 and 0.13 eV deeper than measured; it binds localised holes less deeply than our study in r²SCAN, by up to 2 eV in the widest gaps."}, "notes": ["Charges from +3 to −1 were calculated, in a supercell of 72 atoms whose images lie 11.6 Å apart. There, at one mean-value k-point, away from Γ, VASP relaxed 18 defect structures with PBEsol, and then, with r²SCAN, the best at each charge that the defect held. A relaxation stops, often at its first step in the second functional, once it is predicted to gain under 4 meV more in the first or 8 meV in the second, and that gain is counted. One that runs out of steps may have up to 50 meV left. The size correction (after Kumagai and Oba) uses a static permittivity of 13.7 to 13.9 by axis.", "This Mg has no valence electron left to give once the defect's charge is −1, so at +1 the further holes are on the host's atoms. Only the nearest neighbours are listed, so longer bonds may be left out.", "In such a compound of Nb, HSE06's gap may be too wide as well as too narrow, and the levels' depths err with it.", "The remaining notes are on the crystal's structure and ground state.", "In a wide-gap oxide of Ti, V, Nb, Ta, Mo or W, the gap in r²SCAN is typically 0 to 15% below the measured edge of absorption, by our tests."], "caution": "Some of these results are doubtful; see the notes after them.", "values": {"host_band_gap_eV": 5.07, "stable_charges": [1, -1], "transition_levels": [{"charges": "+1/-1", "above_valence_band_eV": 1.42, "below_conduction_band_eV": 3.65}]}, "structure": {"origin_choice": 2, "cell": {"a": 5.796, "c": 8.271}, "sites": [["K", "2a", 0.75, 0.25, 0], ["Na", "2c", 0.25, 0.25, 0.2413], ["La", "2b", 0.75, 0.25, 0.5], ["Nb", "2c", 0.25, 0.25, 0.747], ["O", "2c", 0.25, 0.25, 0.9686], ["O", "8j", 0.0216, 0.0216, 0.6762]], "relaxed_in": "r²SCAN", "starting_structure": "a measured one from the Crystallography Open Database"}, "ground_state": {"method": "r²SCAN", "program": "our DFT code", "energy_above_hull_meV_per_atom": 0, "magnetic_order": "none"}, "notes_on_the_results": {"notes": ["VASP then ran HSE06 on three of the defect's structures and on the perfect cell, with the atoms held. Those are the states that were stable in r²SCAN or might become so, and the hybrid hasn't tested any other charge. The valence-band top is the perfect cell's highest level, moved by r²SCAN's step from its k-point to the true top, and the gap of 5.1 eV is HSE06's by our DFT code.", "As the Fermi level rises through the gap, the defect's charge goes from +1 to −1. (+1/−1) lies 1.42 eV above the valence-band top and 3.65 eV below the conduction-band bottom. It takes more than one electron at once (negative U), and there the charge 0 lies 0.24 eV higher.", "Counting from the valence-band top, the study from r²SCAN's energies, in the same gap, has (+1/0) unsettled at 0.94 eV; (0/−1) at 1.61 eV. That study's energy at a charge of 0 isn't plain r²SCAN's, whose self-interaction tends to spread a carrier. The trapped hole's energy is taken from its orbital, as calculated in the same structure without that carrier.", "At a charge of −1, it has 4 O at 2.12 Å, where La had 8 O at 2.52 Å (of which 4 O are now 2.79 to 2.97 Å away). At a charge of +1, it has 6 O at 2.12 to 2.40 Å, where La had 8 O at 2.52 Å (of which 2 O are now 3.00 to 3.10 Å away), and lies 0.4 Å off the site, and one O atom has moved 1.3 Å off its site, and two O have formed a bond of 1.52 Å.", "At a charge of +1, HSE06 leaves a force of 0.8 eV/Å, net of any in the perfect cell, on an atom, so that state might gain up to some tenths of an eV by relaxing. With self-interaction taken out, the study in r²SCAN traps a hole 1.61 eV from the valence-band top, at a charge of 0. Methods can differ by half an eV or more on such a carrier, even on one structure.", "Much of the conduction-band bottom lies on La, whose 4f levels r²SCAN misplaces, so the defect's levels are less sure than usual."]}, "run_times": {"this_property": ["Our DFT code, r²SCAN single point (18 atoms, 36 k-points): 7 s on 4 vCPUs (Intel Xeon 6975P-C).", "Our DFT code, HSE06 single point (18 atoms, 32 k-points): 42 s on 16 vCPUs (AMD EPYC).", "Our DFT code, r²SCAN single point with band energies (18 atoms, 64 k-points, bands at 4 k-points): 12 s on 4 vCPUs (AMD EPYC).", "Our DFT code, r²SCAN DFPT Γ-point phonons, permittivity and Born charges with their ground state (18 atoms, 36 k-points, further k-points of its own for the field's response): 37 s on 16 vCPUs (AMD EPYC).", "pydefect, finite-size charge corrections, 30 runs: 2 to 3 s each on 4 vCPUs, summing to 69 s.", "Its runs, timed or not, include those on the perfect crystal, and the semilocal search for the defect's structures."]}}